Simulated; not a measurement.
{"formula": "RuBr3F", "space_group": "P2/c", "property": "Bader charges", "method": {"name": "r²SCAN+rVV10, with Bader's analysis of the density", "program": "our DFT code", "known_error": "In our tests on over 100 crystals, our DFT code's and VASP's mean charges of an element differed by 0.01 e in the median, and by about 0.3 e at most, in perchlorates, where our DFT code's match a calculation with all the electrons."}, "notes": ["Sites are numbered by element in the order of the structure's list, and are given only where an element's atoms differ by 0.05 e or more.", "A Bader charge is not an oxidation state: in a salt it's usually smaller, and in an alloy it also counts how the atoms share the space.", "Our own script averages the atoms' charges, and gives any maximum of the density on a bond between two like atoms of a non-metal or metalloid to those atoms.", "Electrons between the atoms, as in an electride, count as an atom's unless the density has a maximum there.", "The remaining notes are on the crystal's structure and ground state.", "Without a U, r²SCAN+rVV10 can turn an insulating oxide or halide with moments into a metal.", "r²SCAN+rVV10 can give a metal moments that are too large, or that the real one lacks, and can choose the wrong order."], "caution": "The crystal's structure or ground state is in some doubt; see the notes after the results.", "values": {"mean_charges_e": {"Ru": 1.23, "Br": -0.2, "F": -0.65}, "charges_of_unlike_sites_e": {"Br1": -0.13, "Br2": -0.24, "Br3": -0.21}, "mean_basin_volumes_Å3": {"Ru": 13.7, "Br": 32.8, "F": 14.2}}, "structure": {"cell": {"a": 6.496, "b": 8.301, "c": 10.916, "beta": 94.84}, "sites": [["Ru", "4g", 0.0763, 0.1595, 0.1098], ["Br", "4g", 0.0036, 0.4502, 0.1233], ["Br", "4g", 0.1123, 0.1407, 0.5933], ["Br", "4g", 0.4023, 0.2004, 0.0376], ["F", "4g", 0.1832, 0.135, 0.2919]], "relaxed_in": "r²SCAN+rVV10", "starting_structure": "a calculated one from the Alexandria database"}, "ground_state": {"method": "r²SCAN+rVV10", "program": "our DFT code", "energy_above_hull_meV_per_atom": 117, "magnetic_order": "antiferromagnetic"}, "notes_on_the_results": {"notes": ["The basins leave out 14% of the cell, where the density is under 0.001 electrons per bohr³.", "The remaining notes are on the crystal's structure and ground state.", "The ground state leaves out spin–orbit coupling, which is strong on Ru, and can change or remove the moments, and with them the order and any gap."]}, "run_times": {"this_property": ["Our DFT code, r²SCAN+rVV10 single point with Bader charges (20 atoms, 160 k-points, spin-polarised): 5.5 min on 16 vCPUs (Intel Xeon)."]}}